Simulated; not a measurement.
{"formula": "Sr2Zn7In", "space_group": "P-4m2", "property": "electric field gradients and quadrupole couplings", "method": {"name": "r²SCAN", "program": "dft", "known_error": "In our tests on 74 crystals, 83 quadrupole couplings of various elements lay typically 10% from the measured ones, and within 25% four times in five, though small ones can be far off."}, "notes": ["The gradients are for atoms at rest. Vzz is the tensor's principal value of largest size. A coupling is the size of eQVzz/h, for the isotope's tabulated quadrupole moment Q (Stone, IAEA, INDC(NDS)-0833, 2021). A site's number counts its element's sites in the structure's order.", "Spin–orbit coupling is left out, which can move the gradients at and beside In. In our tests it moved some heavy elements' by next to nothing, and Bi's in Bi₂Se₃ by over half.", "At Sr, Zn1, Zn3, Zn4 and Zn5, a coarser mesh of k-points may change the gradient by up to a quarter, or by 0.04 × 10²¹ V/m² where it is small."], "caution": "Some of these results are doubtful; see the notes after them.", "values": {"sites": {"Sr": {"Vzz_1e21_V_per_m2": 1.87, "asymmetry": 0.25, "isotope": "87Sr", "quadrupole_coupling_size_MHz": 13.8, "highest_NQR_line_MHz": 2.28}, "Zn1": {"Vzz_1e21_V_per_m2": -0.06, "asymmetry": 0.0, "isotope": "67Zn", "quadrupole_coupling_size_MHz": 0.183, "highest_NQR_line_MHz": 0.055}, "Zn2": {"Vzz_1e21_V_per_m2": null}, "Zn3": {"Vzz_1e21_V_per_m2": -1.41, "asymmetry": 0.0, "isotope": "67Zn", "quadrupole_coupling_size_MHz": 4.17, "highest_NQR_line_MHz": 1.25}, "Zn4": {"Vzz_1e21_V_per_m2": 1.14, "asymmetry": 0.24, "isotope": "67Zn", "quadrupole_coupling_size_MHz": 3.37, "highest_NQR_line_MHz": 0.999}, "Zn5": {"Vzz_1e21_V_per_m2": -0.41, "asymmetry": 0.31, "isotope": "67Zn", "quadrupole_coupling_size_MHz": 1.22, "highest_NQR_line_MHz": 0.36}, "In": {"Vzz_1e21_V_per_m2": -6.59, "asymmetry": 0.0, "Vzz_axis": "along c", "isotope": "115In", "quadrupole_coupling_size_MHz": 123, "highest_NQR_line_MHz": 20.5}}}, "structure": {"cell": {"a": 4.368, "c": 10.951}, "sites": [["Sr", "2g", 0, 0.5, 0.241], ["Zn", "1a", 0, 0, 0], ["Zn", "1b", 0.5, 0.5, 0], ["Zn", "1c", 0.5, 0.5, 0.5], ["Zn", "2g", 0, 0.5, 0.645], ["Zn", "2g", 0, 0.5, 0.878], ["In", "1d", 0, 0, 0.5]], "relaxed_in": "r²SCAN", "starting_structure": "a calculated one from the Alexandria database"}, "ground_state": {"method": "r²SCAN", "program": "dft", "energy_above_hull_meV_per_atom": 43, "magnetic_order": "none"}, "notes_on_the_results": {"notes": ["In 10²¹ V/m², Vzz comes out as +0.1 (asymmetry 0.00) at Zn2. That isn't given as a value, since it changes much with the k-points.", "By Löwdin's projections, In's p orbital along the axis of Vzz holds 1.09 electrons, and the two across it 1.03 each on average. These counts move charge from anions to cations, so they compare only between sites with like neighbours, and to about 0.03 electron. In our tests an imbalance of under 0.2 electron followed the gradient poorly."]}, "run_times": {"this_property": ["r²SCAN single point with electric field gradients, 2 runs (10 atoms): 18 s (968 k-points) and 27 s (1,960 k-points) on 16 vCPUs (AMD EPYC).", "r²SCAN single point (10 atoms, 432 k-points): 61 s on 4 vCPUs (Intel Xeon).", "Together these used 16 vCPU-minutes."]}}